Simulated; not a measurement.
{"formula": "Rb2ErTmSe4", "space_group": "P2/m", "property": "refractive index and optical absorption", "method": {"name": "r²SCAN+rVV10 by independent particles, moved to HSE06's gap, without excitons, local fields, phonons or spin–orbit coupling", "program": "our DFT code", "known_error": "We have no test with 4f electrons held in the core, and in our tests on 54 other crystals with direct gaps over 1.2 eV, it missed the refractive index measured below the gap by 3% on average."}, "notes": ["The 4f electrons of Er and Tm are held in the core, so every transition from or to them is missing, and the real crystal can absorb light below these onsets.", "The onsets share the error of HSE06's gap. In our tests on six semiconductors with 4f electrons in the core, HSE06's gap was narrower than the measured one, mostly an edge of absorption, by 0.35 eV on average and by up to 0.6.", "The remaining notes are on the crystal's structure and ground state.", "Er and Tm are calculated as trivalent, with their 4f electrons held in the core, so those moments and levels are left out. Their PAW files are pslibrary's, regenerated with an added f projector that was set by agreement with VASP.", "Tm's empty 4f level may really lie below the conduction band, and narrow the gap.", "The gap in r²SCAN+rVV10 is usually too narrow, unless a real 4f level lies inside it."], "structure": {"cell": {"a": 7.175, "b": 4.144, "c": 8.241, "beta": 106.88}, "sites": [["Rb", "1a", 0, 0, 0], ["Rb", "1e", 0.5, 0.5, 0], ["Er", "1f", 0, 0.5, 0.5], ["Tm", "1g", 0.5, 0, 0.5], ["Se", "2m", 0.2328, 0, 0.6954], ["Se", "2n", 0.2693, 0.5, 0.305]], "relaxed_in": "r²SCAN+rVV10", "starting_structure": "a calculated one from the Alexandria database"}, "values": {"refractive_index_at_long_wavelengths": 2.27, "electronic_permittivity": 5.14, "refractive_index_at_589_nm": 2.4, "refractive_index_at_589_nm_by_polarisation": {"perpendicular to the ab plane": 2.31, "along b": 2.45, "along a": 2.45}, "birefringence_at_long_wavelengths": 0.098, "birefringence_at_589_nm": 0.135, "abbe_number": null, "onset_of_direct_absorption_at_1_per_μm_eV": 3.58, "onset_above_band_gap_eV": 0.84, "onset_of_direct_absorption_at_10_per_μm_eV": 3.64, "direct_absorption_at_589_nm_per_μm": 0, "efficiency_of_an_ideal_solar_cell_0.5_μm_thick_by_direct_absorption_percent": 0.7}, "ground_state": {"method": "r²SCAN+rVV10", "program": "our DFT code", "energy_above_hull_meV_per_atom": 0, "magnetic_order_without_4f_moments": "none"}, "notes_on_the_results": {"notes": ["Every transition is moved up by 0.47 eV, which makes the least direct gap 2.75 eV, as in HSE06. That is also its band gap, to within 0.02 eV.", "The transition across r²SCAN+rVV10's least direct gap, at Γ, is forbidden or nearly so: its Kane energy 2|p|²/m is under 0.01 eV. The first transition at that point whose mean Kane energy is 1 eV or more lies 0.88 eV higher.", "Direct absorption that is under 1 per μm, but can still matter in a thick piece, begins at the least direct gap of 2.75 eV.", "The polarisations' onsets lie close together: their spread, from where one reaches 1 per μm to where all do, is 0.01 eV.", "Up to 10 eV, the mean ε₂, smoothed by 0.1 eV, has peaks of 9.3 at 4.2 eV, 7.8 at 6.6 eV, 7.7 at 7.4 eV and 3.5 at 9.6 eV.", "The mean index rises by 0.1184 from 656 to 486 nm, for an Abbe number of 11.9, which doesn't count, since the crystal absorbs at or near those wavelengths.", "Sunlight (AM1.5G) offers 3.6 mA/cm² above the band gap of 2.74 eV, of which a film 500 nm thick on a mirror, with no reflection at its front, absorbs 0.3. With only the radiative loss of a perfect absorber with that gap, a film's efficiency would be 0.7%."]}, "run_times": {"this_property": ["Our DFT code, HSE06 single point with band energies (8 atoms, 50 k-points, bands at 6 k-points): 2.8 min on 16 vCPUs (Intel Xeon).", "Our DFT code, r²SCAN+rVV10 single point with independent-particle optics (8 atoms, 72 k-points, 36-point k-mesh for the optics, 104 bands, k·p interpolation between the k-points): 1.8 min on 4 vCPUs (Intel Xeon).", "Our DFT code, r²SCAN+rVV10 single point with independent-particle optics (8 atoms, 72 k-points, 1 k-point for the optics, 26 empty bands): 42 s on 4 vCPUs (Intel Xeon).", "Together these used 55 vCPU-minutes."]}}